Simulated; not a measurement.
{"formula": "Hf4SbAsP2", "space_group": "P-6m2", "property": "Bader charges", "method": {"name": "r²SCAN, with Bader's analysis of the density", "program": "our DFT code", "known_error": "In our tests on over 100 crystals, our DFT code's and VASP's mean charges of an element differed by 0.01 e in the median, and by about 0.3 e at most, in perchlorates, where our DFT code's match a calculation with all the electrons."}, "notes": ["Sites are numbered by element in the order of the structure's list, and are given only where an element's atoms differ by 0.05 e or more.", "A Bader charge is not an oxidation state: in a salt it's usually smaller, and in an alloy it also counts how the atoms share the space.", "Our own script averages the atoms' charges, and gives any maximum of the density on a bond between two like atoms of a non-metal or metalloid to those atoms.", "Electrons between the atoms, as in an electride, count as an atom's unless the density has a maximum there.", "The values leave out spin–orbit coupling."], "structure": {"cell": {"a": 3.755, "c": 12.841}, "sites": [["Hf", "2g", 0, 0, 0.3661], ["Hf", "2h", "1/3", "2/3", 0.1521], ["Sb", "1a", 0, 0, 0], ["As", "1d", "1/3", "2/3", 0.5], ["P", "2i", "2/3", "1/3", 0.2581]], "relaxed_in": "r²SCAN", "starting_structure": "a calculated one from the Open Quantum Materials Database"}, "values": {"mean_charges_e": {"Hf": 1.67, "Sb": -1.28, "As": -1.52, "P": -1.95}, "charges_of_unlike_sites_e": {"Hf1": 1.73, "Hf2": 1.62}, "mean_basin_volumes_Å3": {"Hf": 14.0, "Sb": 29.9, "As": 25.6, "P": 22.7}}, "ground_state": {"method": "r²SCAN", "program": "our DFT code", "energy_above_hull_meV_per_atom": 4, "magnetic_order": "none"}, "run_times": {"this_property": ["Our DFT code, r²SCAN single point with Bader charges (8 atoms, 676 k-points): 31 s on 4 vCPUs (AMD EPYC)."]}}